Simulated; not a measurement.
{"formula": "YAlSi", "space_group": "I4_1md", "property": "electric field gradients and quadrupole couplings", "method": {"name": "r²SCAN", "program": "dft", "known_error": "In our tests on 74 crystals, 83 quadrupole couplings of various elements lay typically 10% from the measured ones, and within 25% four times in five, though small ones can be far off."}, "notes": ["The gradients are for atoms at rest. Vzz is the tensor's principal value of largest size. A coupling is the size of eQVzz/h, for the isotope's tabulated quadrupole moment Q (Stone, IAEA, INDC(NDS)-0833, 2021)."], "caution": "Some of these results are doubtful; see the notes after them.", "structure": {"cell": {"a": 4.107, "c": 14.436}, "sites": [["Y", "4a", 0, 0, 0], ["Al", "4a", 0, 0, 0.416], ["Si", "4a", 0, 0, 0.5809]], "relaxed_in": "r²SCAN", "starting_structure": "a calculated one from the Alexandria database"}, "values": {"sites": {"Y": {"Vzz_1e21_V_per_m2": -1.02, "asymmetry": 0.53}, "Al": {"Vzz_1e21_V_per_m2": 0.38, "asymmetry": 0.29, "Vzz_axis": "at right angles to c", "isotope": "27Al", "quadrupole_coupling_size_MHz": 1.34, "highest_NQR_line_MHz": 0.397}, "Si": {"Vzz_1e21_V_per_m2": -0.21, "asymmetry": 0.13}}}, "ground_state": {"method": "r²SCAN", "program": "dft", "energy_above_hull_meV_per_atom": 0, "magnetic_order": "none"}, "notes_on_the_results": {"notes": ["By Löwdin's projections, Al's p orbital along the axis of Vzz holds 0.88 electrons, and the two across it 0.73 each on average. These counts move charge from anions to cations, so they compare only between sites with like neighbours, and to about 0.03 electron. In our tests an imbalance of under 0.2 electron followed the gradient poorly.", "At Y and Si, a coarser mesh of k-points may change the gradient by up to a quarter, or by 0.04 × 10²¹ V/m² where it is small."]}, "run_times": {"this_property": ["r²SCAN single point with electric field gradients (6 atoms, 3,200 k-points): 7 s on 16 vCPUs (AMD EPYC).", "r²SCAN single point with electric field gradients (6 atoms, 1,728 k-points): 14 s on 4 vCPUs (AMD EPYC).", "r²SCAN single point (6 atoms, 800 k-points): 12 s on 4 vCPUs (AMD EPYC).", "Together these used 3.6 vCPU-minutes."]}}